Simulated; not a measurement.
{"formula": "Y4Ga2Si5", "space_group": "P2/m", "property": "relaxed structure and formation energy", "method": {"name": "r²SCAN", "program": "dft", "known_error": "On alloys and other crystals with few anions or none in our tests, it missed measured formation enthalpies by 0.05 eV per atom and volumes by 1.5% on average. Its competing phases and elements may have used any of our builds. Put on one zero, their energies agreed within 0.13 meV per atom in nine of ten, but about one magnetic run in fifty ended in another state."}, "notes": ["A learned potential took the relaxation's first steps, and DFT finished it. No distortion of lower symmetry was looked for, except any that an order of spins or orbitals brings, so the crystal may be unstable against one.", "The hull is built from a list of measured and predicted phases of these elements, in the same method. Most of those were relaxed by a learned potential and then loosely by DFT, which in a few left the potential's cell as it was.", "In our tests the cohesive energies of 22 transition metals missed by 0.4 eV per atom on average, and a compound carries its elements' errors in proportion.", "The states at the Fermi level are averaged over about 0.1 eV.", "A label such as Y1 counts that element's sites, in the structure's order.", "The formation energy is relative to hcp Y (ferromagnetic in r²SCAN, unlike the real metal; the moments lower that metal by about 40 meV per Y atom), α-Ga and diamond Si.", "Our list of phases has no other structure of this formula, so none was compared."], "values": {"formation_energy_eV_per_atom": -0.706, "energy_above_hull_meV_per_atom": 39, "cohesive_energy_eV_per_atom": 4.84, "band_gap_eV": 0.0, "states_at_fermi_level_per_eV_per_atom": 0.25, "unenhanced_sommerfeld_coefficient_mJ_per_K2_per_mol_of_atoms": 0.59, "density_g_per_cm3": 4.76, "volume_Å3_per_atom": 20.15, "magnetic_order": "none", "dimensions_of_bonding": 3, "is_polar": false, "nearest_neighbours_Å": {"Ga–Ga": 2.38, "Si–Si": 2.4, "Ga–Si": 2.41, "Y–Si": 2.92}, "neighbours": {"Y1": "6 Si (2 at 2.94, 2 at 3.08 and 2 at 3.27 Å) and 4 Ga (2 at 3.08 and 2 at 3.11 Å)", "Y2": "8 Si at 2.92 to 3.18 Å and 2 Ga at 3.00 Å", "Ga": "1 Ga at 2.38 Å, 2 Si at 2.41 Å and 6 Y (2 at 3.00, 2 at 3.08 and 2 at 3.11 Å)", "Si1": "4 Si (2 at 2.74 and 2 at 2.77 Å) and 4 Y at 2.92 Å", "Si2": "1 Ga at 2.41 Å, 2 Si at 2.47 and 2.77 Å and 6 Y (2 at 2.94, 2 at 3.03 and 2 at 3.27 Å)", "Si3": "2 Si at 2.40 and 2.74 Å, 1 Ga at 2.41 Å and 6 Y (2 at 2.95, 2 at 3.08 and 2 at 3.18 Å)"}, "shortest_distances_of_other_pairs_Å": {"Y–Y": 3.79}, "lowest_mixture_of_other_formulas": [{"formula": "YGaSi", "space_group": "Imma", "share_of_atoms": 0.545, "formation_energy_eV_per_atom": -0.733, "structure_is_from": "Alexandria"}, {"formula": "Y3Si5", "space_group": "P-62c", "share_of_atoms": 0.364, "formation_energy_eV_per_atom": -0.725, "structure_is_from": "our own calculations"}, {"formula": "YSi", "space_group": "Cmcm", "share_of_atoms": 0.091, "formation_energy_eV_per_atom": -0.9, "structure_is_from": "the Materials Project"}], "energy_above_that_mixture_meV_per_atom": 39}, "structure": {"cell": {"a": 6.756, "b": 4.184, "c": 7.842, "beta": 90.74}, "sites": [["Y", "2m", 0.2479, 0, 0.3769], ["Y", "2m", 0.2607, 0, 0.8709], ["Ga", "2n", 0.4123, 0.5, 0.6308], ["Si", "1b", 0, 0.5, 0], ["Si", "2n", 0.0567, 0.5, 0.6507], ["Si", "2n", 0.3843, 0.5, 0.1147]], "relaxed_in": "r²SCAN", "before_relaxation": {"source": "a guess, made by putting other elements into a known structure and scaling its cell", "space_group": "P2/m", "cell": {"a": 6.858, "b": 4.134, "c": 8.056, "beta": 90.12}, "sites": [["Y", "2m", 0.2515, 0, 0.3803], ["Y", "2m", 0.2641, 0, 0.8711], ["Ga", "2n", 0.4092, 0.5, 0.628], ["Si", "1b", 0, 0.5, 0], ["Si", "2n", 0.0498, 0.5, 0.6582], ["Si", "2n", 0.3804, 0.5, 0.1208]]}}, "notes_on_the_results": {"notes": ["No lower state came from starting with parallel spins.", "Its electrons could fill whole bands, but these overlap the next by at least 0.86 eV."]}, "run_times": {"relaxation_and_ground_state": ["The learned potential PET-MAD, first guess at the structure, which DFT may not use (11 atoms): 15 s on 4 vCPUs (AMD EPYC).", "r²SCAN single point, 2 runs (11 atoms): 11 s (48 k-points, spin-polarised) and 11 s (144 k-points, light settings) on 4 vCPUs (AMD EPYC).", "r²SCAN single point, 3 runs (11 atoms): from 8 s (144 k-points, spin-polarised, light settings) to 11 s (384 k-points) on 16 vCPUs (AMD EPYC), summing to 29 s.", "r²SCAN relaxation, 2 runs (11 atoms): 11 s (180 k-points, 6 steps) and 20 s (384 k-points, 4 steps) on 16 vCPUs (AMD EPYC).", "r²SCAN single point with band energies (11 atoms, 210 k-points, bands at 288 k-points): 14 s on 16 vCPUs (AMD EPYC).", "Together these used 22 vCPU-minutes."]}}